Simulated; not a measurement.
{"formula": "CsMoF4", "space_group": "P2_1/c", "property": "relaxed structure and formation energy", "method": {"name": "r²SCAN+U (U = 2.7 eV on Mo)", "program": "dft", "known_error": "On oxides and halides with a U in our tests, it missed measured formation enthalpies by 0.03 eV per atom and volumes by 1% on average. Its competing phases and elements may have used any of our builds. Put on one zero, their energies agreed within 0.13 meV per atom in nine of ten, but about one magnetic run in fifty ended in another state."}, "notes": ["The hull is built from a list of measured and predicted phases of these elements, in the same method. Most of those were relaxed by a learned potential and then loosely by DFT, which in a few left the potential's cell as it was.", "The energies of the metals with a U, and of O₂, F₂ and Cl₂, each have a shift that is fitted to measured formation enthalpies.", "In our tests on fluorides of Cr and Co, the method favoured the metal's higher valence by about 0.2 eV per metal atom, which bears on the energy above the hull.", "A label such as F1 counts that element's sites, in the structure's order.", "The formation energy is relative to bcc Cs, Mo's fitted energy and F₂'s fitted energy.", "The gap in r²SCAN+U may be too narrow, but a U on Mo or W can also open a gap in a crystal that is really a metal.", "r²SCAN+U can choose the wrong magnetic order, or give one to a crystal that really has none."], "structure": {"cell": {"a": 6.868, "b": 5.684, "c": 5.584, "beta": 91.19}, "sites": [["Cs", "2a", 0, 0, 0], ["Mo", "2d", 0.5, 0, 0.5], ["F", "4e", 0.2055, 0.0333, 0.5069], ["F", "4e", 0.4654, 0.6818, 0.6787]], "relaxed_in": "r²SCAN+U (U = 2.7 eV on Mo)", "before_relaxation": {"source": "a calculated one from the Alexandria database", "space_group": "P2_1/c", "cell": {"a": 7.033, "b": 5.812, "c": 5.68, "beta": 91.28}, "sites": [["Cs", "2a", 0, 0, 0], ["Mo", "2d", 0.5, 0, 0.5], ["F", "4e", 0.2085, 0.0492, 0.51], ["F", "4e", 0.4532, 0.6861, 0.6822]]}}, "values": {"formation_energy_eV_per_atom": -2.931, "energy_above_hull_meV_per_atom": 0, "band_gap_eV": 3.91, "gap_is_direct": false, "least_direct_gap_eV": 3.95, "density_g_per_cm3": 4.65, "volume_Å3_per_atom": 18.16, "magnetic_order": "antiferromagnetic", "kind_of_order_is_decided_in_this_method": true, "net_moment_μB_per_formula_unit": 0.0, "dimensions_of_bonding": 3, "is_polar": false, "nearest_neighbours_Å": {"Mo–F": 2.03, "Cs–F": 3.0}, "neighbours": {"Cs": "10 F at 3.00 to 3.49 Å [2 more F at 3.96 Å]", "Mo": "6 F (2 at 2.03 and 4 at 2.08 Å) [MoF₆ octahedron]", "F1": "1 Mo at 2.03 Å and 4 Cs at 3.00 to 3.34 Å", "F2": "2 Mo at 2.08 Å (146° apart) and 1 Cs at 3.49 Å"}, "shortest_distances_of_other_pairs_Å": {"Cs–Cs": 3.98, "Mo–Mo": 3.98}, "lowest_mixture_of_other_formulas": [{"formula": "Cs2MoF5", "space_group": "P4/mmm", "share_of_atoms": 0.667, "formation_energy_eV_per_atom": -2.971, "structure_is_from": "Alexandria"}, {"formula": "MoF3", "space_group": "R-3c", "share_of_atoms": 0.333, "formation_energy_eV_per_atom": -2.795, "structure_is_from": "the Materials Project"}], "energy_above_that_mixture_meV_per_atom": -18}, "notes_on_the_results": {"notes": ["DFT reaches this structure both by itself and after a learned potential has taken the relaxation's first steps. No distortion of lower symmetry was looked for, except any that an order of spins or orbitals brings, so the crystal may be unstable against one.", "Through its 6 F, Mo shares corners with 4 Mo (Mo–F–Mo 146°). That count leaves out Cs.", "Another structure of this formula, one built by analogy with a form of CsCrF₄, in space group P-62m, lies 15 meV per atom above the crystal.", "Occupations of the d shells' natural orbitals, out of 1 for each spin, with U = 2.7 eV on Mo: Mo, majority 0.98 × 3, 0.24, 0.20 and minority 0.21, 0.18, 0.10 × 2, 0.08.", "The band gap is indirect, from the zone-boundary point k = (0, 0.5, 0) to Γ. The least direct gap lies at the zone-boundary point k = (0.5, 0, 0). Here k is in the reciprocal axes of the conventional cell."]}, "run_times": {"relaxation_and_ground_state": ["The learned potential PET-MAD, first guess at the structure, which DFT may not use (12 atoms): 15 s on 4 vCPUs (AMD EPYC).", "r²SCAN+U single point, 14 runs (spin-polarised): from 11 s (12 atoms, 36 k-points, light settings) to 32 s (24 atoms, 18 k-points, light settings) on 4 vCPUs (Intel Xeon), summing to 4.6 min.", "r²SCAN+U single point, 4 runs (spin-polarised): from 6 s to 26 s (both of those: 12 atoms, 200 k-points) on 16 vCPUs, summing to 48 s.", "r²SCAN+U relaxation, 3 runs (12 atoms, spin-polarised): from 15 s (36 k-points, 5 steps) to 43 s (200 k-points, 6 steps) on 16 vCPUs (Intel Xeon), summing to 88 s.", "r²SCAN+U single point (12 atoms, 36 k-points, light settings): 11 s on 4 vCPUs (Intel Xeon).", "r²SCAN+U single point with band energies, 2 runs (12 atoms, 200 k-points, spin-polarised): 31 s (bands at 158 k-points) and 38 s (bands at 74 k-points) on 16 vCPUs (Intel Xeon).", "Together these used 75 vCPU-minutes."]}}